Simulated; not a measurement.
{"formula": "Sr2YOsO6", "space_group": "P2_1/c", "property": "orbital make-up of the electronic states", "method": {"name": "r²SCAN, with Löwdin's projections of the states", "program": "our DFT code", "known_error": "In our tests on 61 crystals, our DFT code and VASP agreed within 0.05 eV on a centre and 1 point on a share nine times in ten, but another choice of orbitals often changes a share by 10 to 60% of itself, and typically moves a centre by 0.1 eV, or by 0.3 for an early metal's d and 0.7 for a metal's p."}, "notes": ["Our DFT code projects the states on free atoms' orbitals, made orthogonal by Löwdin's method, and our own script averages over energy, so counts and shares are approximate.", "A shell's centre is the mean energy of the middle 80% of its filled states, over all its element's atoms, and its marks are the means around their 10% and 90% points. Its count includes its share of the bonds, so a formally empty shell has one too.", "What a shell has below the lowest energy that is counted, as in the 2s bands of N, O and F, is left out, so its count can be short.", "Energies are from the valence-band top, and states are counted down to −12 eV. A shell may have gaps between its marks, so its centre is a mean and needn't be a level. Weight in a distant band can pull a mark far out, and the centre too.", "The shares of the highest filled and the lowest empty state are means over any states that are degenerate with them. Those within 0.3 eV can differ, since a flatter band nearby can outweigh that state.", "The rest of the states lies in shells that aren't named, such as most elements' outer s, or in no orbital, as between the atoms. Most metals' empty p shells aren't projected on, so their neighbours' counts and shares take in part of that weight.", "The empty d shell of Sr is projected on for the shares, and not for the counts.", "The d shells of Sr and Y are wide enough to take in part of the neighbours' states, so their weight in the filled states can be too high.", "These states are calculated without spin–orbit coupling, which would split Os 5d.", "The remaining notes are on the crystal's structure and ground state.", "The magnetic orders were compared without spin–orbit coupling, which is strong on Os, and can change which is lowest.", "r²SCAN can choose the wrong magnetic order, or give one to a crystal that really has none."], "caution": "The crystal's structure or ground state is in some doubt; see the notes after the results.", "values": {"filled_shells": {"Y 4d": {"electrons_per_atom": 1.3, "centre_eV": -3.96, "lower_mark_eV": -6.3, "upper_mark_eV": -1.8}, "Os 5d": {"electrons_per_atom": 5.2, "centre_eV": -4.49, "lower_mark_eV": -6.4, "upper_mark_eV": -0.3}, "O 2p": {"electrons_per_atom": 5.1, "centre_eV": -3.49, "lower_mark_eV": -6.0, "upper_mark_eV": -1.8}}, "shares_within_0.3_eV_of_the_valence_band_top_percent": {"Os 5d": 47, "O 2p": 46, "Sr 4d": 3, "Y 4d": 1, "the rest": 2}, "shares_within_0.3_eV_of_the_conduction_band_bottom_percent": {"Os 5d": 66, "O 2p": 18, "Y 4d": 11, "Sr 4d": 3, "the rest": 2}, "shares_of_the_highest_filled_state_percent": {"O 2p": 49, "Os 5d": 46, "Sr 4d": 2, "Y 4d": 1, "the rest": 2}, "shares_of_the_lowest_empty_state_percent": {"Os 5d": 68, "Y 4d": 15, "O 2p": 13, "Sr 4d": 4, "the rest": 2}}, "structure": {"cell": {"a": 5.779, "b": 5.825, "c": 9.997, "beta": 125}, "sites": [["Sr", "4e", 0.2581, 0.0337, 0.7507], ["Y", "2a", 0, 0, 0], ["Os", "2d", 0.5, 0, 0.5], ["O", "4e", 0.1945, 0.0176, 0.2661], ["O", "4e", 0.2675, 0.6996, 0.0371], ["O", "4e", 0.3421, 0.2292, 0.0389]], "relaxed_in": "r²SCAN", "starting_structure": "a calculated one from the Materials Project"}, "ground_state": {"method": "r²SCAN", "program": "our DFT code", "energy_above_hull_meV_per_atom": 0, "magnetic_order": "antiferromagnetic"}, "notes_on_the_results": {"notes": ["The remaining notes are on the crystal's structure and ground state.", "Without a U, the gap in r²SCAN of a compound with moments on an open d shell can be several times too narrow."]}, "run_times": {"this_property": ["Our DFT code, r²SCAN single point with density of states, 2 runs (20 atoms, 100 k-points, 700-point k-mesh for the density of states, spin-polarised): 1.9 to 2.2 min each on 16 vCPUs (AMD EPYC).", "Of these, the runs added for the analysis of the shells (methods run: r²SCAN) used 35 vCPU-minutes.", "Of these, the runs added for the analysis of the band edges (methods run: r²SCAN) used 31 vCPU-minutes.", "A calculation may also rest on runs that weren't added for it."]}}